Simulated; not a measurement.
{"formula": "YScAl3Si2", "space_group": "Cm", "property": "Bader charges", "method": {"name": "r²SCAN, with Bader's analysis of the density", "program": "our DFT code", "known_error": "In our tests on over 100 crystals, our DFT code's and VASP's mean charges of an element differed by 0.01 e in the median, and by about 0.3 e at most, in perchlorates, where our DFT code's match a calculation with all the electrons."}, "notes": ["Sites are numbered by element in the order of the structure's list, and are given only where an element's atoms differ by 0.05 e or more.", "A Bader charge is not an oxidation state: in a salt it's usually smaller, and in an alloy it also counts how the atoms share the space.", "Our own script averages the atoms' charges, and gives any maximum of the density on a bond between two like atoms of a non-metal or metalloid to those atoms.", "Electrons between the atoms, as in an electride, count as an atom's unless the density has a maximum there."], "values": {"mean_charges_e": {"Y": 1.46, "Sc": 1.44, "Al": 0.34, "Si": -1.95}, "charges_of_unlike_sites_e": {"Al1": 0.33, "Al2": 0.26, "Al3": 0.42, "Si1": -2.03, "Si2": -1.88}, "mean_basin_volumes_Å3": {"Y": 15.2, "Sc": 11.9, "Al": 15.8, "Si": 25.7}}, "structure": {"cell": {"a": 9.917, "b": 3.976, "c": 6.495, "beta": 100.15}, "sites": [["Y", "2a", 0, 0, 0], ["Sc", "2a", 0.2373, 0, 0.6431], ["Al", "2a", 0.3129, 0, 0.1958], ["Al", "2a", 0.6237, 0, 0.3286], ["Al", "2a", 0.9238, 0, 0.4613], ["Si", "2a", 0.5251, 0, 0.68], ["Si", "2a", 0.7131, 0, 0.9572]], "relaxed_in": "r²SCAN", "starting_structure": "a calculated one from the Open Quantum Materials Database"}, "ground_state": {"method": "r²SCAN", "program": "our DFT code", "energy_above_hull_meV_per_atom": 17, "magnetic_order": "none"}, "run_times": {"this_property": ["Our DFT code, r²SCAN single point with Bader charges (7 atoms, 784 k-points): 10 s on 16 vCPUs (AMD EPYC)."]}}